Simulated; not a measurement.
{"formula": "ZnBeS2", "space_group": "Pna2_1", "property": "infrared spectrum", "method": {"name": "r²SCAN, from the harmonic vibrations at Γ and the Born charges", "program": "dft", "known_error": "In our tests of r²SCAN on 200 measured infrared and Raman lines of 41 crystals, half of the frequencies were within 1.6% and nine in ten within 7%, soft ones worst, but no intensity was compared with a measurement."}, "notes": ["By symmetry, the optical modes are 12A2, seen in Raman spectra alone; and 11A1 + 11B1 + 11B2, seen in both Raman and infrared spectra.", "Only a few kinds of bond are examined in naming a mode's motion, so it may also stretch others.", "The lines are at their harmonic, transverse frequencies. Stability away from Γ wasn't calculated. Intensities are areas, averaged over directions and for a mole of the formula as it's written. A relative one has the largest as 100, and is null where symmetry forbids the line. Brackets give the direction of the field that is absorbed. Only the main shares of the kinetic energy are given.", "The remaining notes are on the crystal's structure and ground state.", "The gap in r²SCAN is typically 20 to 30% too narrow, by our tests."], "values": {"infrared_active_lines": 33, "strongest_line_cm-1": 526, "its_intensity_km_per_mol": 352, "total_intensity_km_per_mol": 1743, "highest_polar_longitudinal_frequency_cm-1": 605, "lines": [{"frequency_cm-1": 92, "symmetry": "A1 (∥ c)", "relative_intensity": 0, "raman_active": true, "kinetic_energy": "Zn 75%, S 24%"}, {"frequency_cm-1": 95, "symmetry": "A2", "relative_intensity": null, "raman_active": true, "kinetic_energy": "Zn 71%, S 27%"}, {"frequency_cm-1": 95, "symmetry": "B1 (∥ a)", "relative_intensity": 0, "raman_active": true, "kinetic_energy": "Zn 68%, S 29%"}, {"frequency_cm-1": 111, "symmetry": "A2", "relative_intensity": null, "raman_active": true, "kinetic_energy": "Zn 81%, S 18%"}, {"frequency_cm-1": 115, "symmetry": "A1 (∥ c)", "relative_intensity": 0, "raman_active": true, "kinetic_energy": "Zn 79%, S 19%"}, {"frequency_cm-1": 126, "symmetry": "B2 (∥ b)", "relative_intensity": 0, "raman_active": true, "kinetic_energy": "Zn 80%, S 19%"}, {"frequency_cm-1": 128, "symmetry": "B1 (∥ a)", "relative_intensity": 0, "raman_active": true, "kinetic_energy": "Zn 74%, S 23%"}, {"frequency_cm-1": 137, "symmetry": "B2 (∥ b)", "relative_intensity": 0, "raman_active": true, "kinetic_energy": "Zn 86%"}, {"frequency_cm-1": 142, "symmetry": "A2", "relative_intensity": null, "raman_active": true, "kinetic_energy": "Zn 81%, S 17%"}, {"frequency_cm-1": 185, "symmetry": "B1 (∥ a)", "relative_intensity": 10, "raman_active": true, "kinetic_energy": "S 46%, Zn 41%"}, {"frequency_cm-1": 186, "symmetry": "A1 (∥ c)", "relative_intensity": 5, "raman_active": true, "kinetic_energy": "S 64%, Zn 19%, Be 17%"}, {"frequency_cm-1": 202, "symmetry": "A1 (∥ c)", "relative_intensity": 11, "raman_active": true, "kinetic_energy": "S 58%, Zn 29%"}, {"frequency_cm-1": 207, "symmetry": "A2", "relative_intensity": null, "raman_active": true, "kinetic_energy": "S 78%, Be 19%"}, {"frequency_cm-1": 210, "symmetry": "B2 (∥ b)", "relative_intensity": 15, "raman_active": true, "kinetic_energy": "S 47%, Zn 42%"}, {"frequency_cm-1": 238, "symmetry": "A2", "relative_intensity": null, "raman_active": true, "kinetic_energy": "S 70%, Zn 21%"}, {"frequency_cm-1": 240, "symmetry": "B1 (∥ a)", "relative_intensity": 0, "raman_active": true, "kinetic_energy": "S 71%, Zn 19%"}, {"frequency_cm-1": 286, "symmetry": "B2 (∥ b)", "relative_intensity": 10, "raman_active": true, "kinetic_energy": "S 77%, Zn 17%"}, {"frequency_cm-1": 288, "symmetry": "A2", "relative_intensity": null, "raman_active": true, "kinetic_energy": "S 88%"}, {"frequency_cm-1": 294, "symmetry": "A1 (∥ c)", "relative_intensity": 4, "raman_active": true, "kinetic_energy": "S 75%, Zn 20%"}, {"frequency_cm-1": 297, "symmetry": "B1 (∥ a)", "relative_intensity": 1, "raman_active": true, "kinetic_energy": "S 74%, Zn 24%"}, {"frequency_cm-1": 303, "symmetry": "A1 (∥ c)", "relative_intensity": 0, "raman_active": true, "kinetic_energy": "S 85%"}, {"frequency_cm-1": 304, "symmetry": "B1 (∥ a)", "relative_intensity": 0, "raman_active": true, "kinetic_energy": "S 83%"}, {"frequency_cm-1": 314, "symmetry": "B2 (∥ b)", "relative_intensity": 5, "raman_active": true, "kinetic_energy": "S 95%"}, {"frequency_cm-1": 316, "symmetry": "A2", "relative_intensity": null, "raman_active": true, "kinetic_energy": "S 87%"}, {"frequency_cm-1": 320, "symmetry": "A1 (∥ c)", "relative_intensity": 1, "raman_active": true, "kinetic_energy": "S 95%"}, {"frequency_cm-1": 327, "symmetry": "B2 (∥ b)", "relative_intensity": 0, "raman_active": true, "kinetic_energy": "S 82%"}, {"frequency_cm-1": 331, "symmetry": "A1 (∥ c)", "relative_intensity": 16, "raman_active": true, "kinetic_energy": "S 87%"}, {"frequency_cm-1": 333, "symmetry": "A2", "relative_intensity": null, "raman_active": true, "kinetic_energy": "S 87%"}, {"frequency_cm-1": 333, "symmetry": "B2 (∥ b)", "relative_intensity": 0, "raman_active": true, "kinetic_energy": "S 95%"}, {"frequency_cm-1": 335, "symmetry": "B1 (∥ a)", "relative_intensity": 20, "raman_active": true, "kinetic_energy": "S 89%"}, {"frequency_cm-1": 342, "symmetry": "A2", "relative_intensity": null, "raman_active": true, "kinetic_energy": "S 88%"}, {"frequency_cm-1": 351, "symmetry": "B2 (∥ b)", "relative_intensity": 0, "raman_active": true, "kinetic_energy": "S 92%"}, {"frequency_cm-1": 361, "symmetry": "B1 (∥ a)", "relative_intensity": 1, "raman_active": true, "kinetic_energy": "S 98%"}, {"frequency_cm-1": 494, "symmetry": "B2 (∥ b)", "relative_intensity": 3, "raman_active": true, "kinetic_energy": "Be 85%", "motion": "stretches Be–S"}, {"frequency_cm-1": 502, "symmetry": "B1 (∥ a)", "relative_intensity": 79, "raman_active": true, "kinetic_energy": "Be 80%, S 20%", "motion": "stretches Be–S"}, {"frequency_cm-1": 504, "symmetry": "A1 (∥ c)", "relative_intensity": 0, "raman_active": true, "kinetic_energy": "Be 87%", "motion": "stretches Be–S"}, {"frequency_cm-1": 513, "symmetry": "A1 (∥ c)", "relative_intensity": 38, "raman_active": true, "kinetic_energy": "Be 79%, S 21%", "motion": "stretches Be–S"}, {"frequency_cm-1": 516, "symmetry": "A2", "relative_intensity": null, "raman_active": true, "kinetic_energy": "Be 80%, S 20%", "motion": "stretches Be–S"}, {"frequency_cm-1": 521, "symmetry": "A2", "relative_intensity": null, "raman_active": true, "kinetic_energy": "Be 88%", "motion": "stretches Be–S"}, {"frequency_cm-1": 526, "symmetry": "A1 (∥ c)", "relative_intensity": 100, "raman_active": true, "kinetic_energy": "Be 87%", "motion": "stretches Be–S"}, {"frequency_cm-1": 529, "symmetry": "B2 (∥ b)", "relative_intensity": 45, "raman_active": true, "kinetic_energy": "Be 90%", "motion": "stretches Be–S"}, {"frequency_cm-1": 533, "symmetry": "B1 (∥ a)", "relative_intensity": 26, "raman_active": true, "kinetic_energy": "Be 90%", "motion": "stretches Be–S"}, {"frequency_cm-1": 554, "symmetry": "B2 (∥ b)", "relative_intensity": 78, "raman_active": true, "kinetic_energy": "Be 89%", "motion": "stretches Be–S"}, {"frequency_cm-1": 557, "symmetry": "A2", "relative_intensity": null, "raman_active": true, "kinetic_energy": "Be 91%", "motion": "stretches Be–S"}, {"frequency_cm-1": 569, "symmetry": "B1 (∥ a)", "relative_intensity": 23, "raman_active": true, "kinetic_energy": "Be 88%", "motion": "stretches Be–S"}]}, "structure": {"cell": {"a": 6.238, "b": 7.251, "c": 5.95}, "sites": [["Zn", "4a", 0.0877, 0.1239, 0], ["Be", "4a", 0.077, 0.6255, 0.0015], ["S", "4a", 0.0669, 0.6096, 0.6447], ["S", "4a", 0.0988, 0.1404, 0.6093]], "relaxed_in": "r²SCAN", "starting_structure": "a calculated one from the Alexandria database"}, "ground_state": {"method": "r²SCAN", "program": "dft", "energy_above_hull_meV_per_atom": 14, "magnetic_order": "none"}, "notes_on_the_results": {"notes": ["The Born charges, as means over directions and each element's atoms, are 1.93 for Zn, 1.72 for Be and −1.83 for S."]}, "run_times": {"this_property": ["r²SCAN DFPT Γ-point phonons, permittivity and Born charges with their ground state (16 atoms, 36 k-points, further k-points of its own for the field's response): 41 s on 16 vCPUs (AMD EPYC)."]}}